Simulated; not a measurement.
{"formula": "Ti6IrPt", "space_group": "Pm-3", "property": "magnetic ground state among collinear orders", "method": {"name": "r²SCAN", "program": "dft", "known_error": "On metals with no moment on V to Ni or in an f shell in our tests, it told rightly whether a magnet has a net moment or is an antiferromagnet in 4 of 7, gave moments to 7 of 18 that have no magnetic order, and made weak magnets' moments several times too large. Its competing phases and elements may have used any of our builds. Put on one zero, their energies agreed within 0.13 meV per atom in nine of ten, but about one magnetic run in fifty ended in another state."}, "notes": ["The moments are spins alone, and a site's is that within a sphere whose radius is about 0.4 of its atom's shortest bond.", "The values with spin–orbit coupling rest on a further run, with no atom moved and the spins started along c. All the others leave it out.", "The polarisation is averaged over about 0.1 eV."], "caution": "Some of these results are doubtful; see the notes after them.", "values": {"magnetic_order": "ferrimagnetic", "kind_of_order_is_decided_in_this_method": true, "net_moment_μB_per_formula_unit": 0.8, "magnetisation_T": 0.074, "site_moments_μB": {"Ti": [0.34, -0.39]}, "spin_polarisation_at_fermi_level_percent": 2, "with_spin_orbit": {"sizes_of_spin_moments_μB": {"Ti": 0.34}, "net_spin_moment_μB_per_formula_unit": 0.7}, "without_it_on_the_same_k_points": {"sizes_of_spin_moments_μB": {"Ti": 0.35}, "net_spin_moment_μB_per_formula_unit": 0.69}, "list_of_orders": [{"order": "the ground state's order (spins opposed in none of the Ti–Ti pairs at 2.50 Å, none at 2.52 Å and 2/3 at 3.07 Å)", "energy_meV_per_magnetic_atom": -5.9}, {"order": "spins opposed in none of the Ti–Ti pairs at 2.50 Å, none at 2.52 Å and all at 3.07 Å (0.4 μB on only 2/3 of the Ti)", "energy_meV_per_magnetic_atom": -0.5}, {"order": "parallel spins", "energy_meV_per_magnetic_atom": 0}, {"order": "parallel spins (0.3 μB on only 2/3 of the Ti)", "energy_meV_per_magnetic_atom": 2.4}, {"order": "spins opposed in all of the Ti–Ti pairs at 2.50 Å, none at 2.52 Å and half at 3.07 Å", "energy_meV_per_magnetic_atom": 3.7}]}, "structure": {"cell": {"a": 5.018}, "sites": [["Ti", "6f", 0.2488, 0, 0.5], ["Ir", "1a", 0, 0, 0], ["Pt", "1b", 0.5, 0.5, 0.5]], "relaxed_in": "r²SCAN", "starting_structure": "a calculated one from the Open Quantum Materials Database"}, "ground_state": {"method": "r²SCAN", "program": "dft", "energy_above_hull_meV_per_atom": 0}, "notes_on_the_results": {"notes": ["By their coarse meshes of k-points, the list's energies can be several meV off.", "Spins are parallel out to 2.52 Å, and opposed in 2/3 of the Ti–Ti pairs at 3.07 Å. DFT often gives a metal weak moments that the real one lacks, so this one's may not be real.", "This is the lowest state found from ten collinear starts. The list's distances and energies, per Ti, are from rougher runs with fewer k-points, on the structure relaxed from parallel spins. With the full k-points, and relaxed only where that promised a gain, this state lies 6.1 meV per Ti below parallel spins. Relaxing this order promised next to no gain, so its structure is the one to which the parallel start relaxed. The list leaves out further states, from +5.3 up."]}}